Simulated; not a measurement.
{"formula": "SmAg(C2O4)(SO4)·2H2O", "space_group": "P2_1/c", "property": "electric field gradients and quadrupole couplings", "method": {"name": "r²SCAN+rVV10", "program": "our DFT code", "known_error": "In our tests on 74 crystals, 83 quadrupole couplings of various elements lay typically 10% from the measured ones, and within 25% four times in five, though small ones can be far off."}, "notes": ["The gradients are for atoms at rest. Vzz is the tensor's principal value of largest size. A coupling is the size of eQVzz/h, for the isotope's tabulated quadrupole moment Q (Stone, IAEA, INDC(NDS)-0833, 2021). A site's number counts its element's sites in the structure's order.", "Our tests had no ²H. Where water or a CH₃, NH₃ or NH₄ group turns, a measured coupling is an average, and can be far smaller.", "Any hyperfine field from the 4f moments of Sm is left out.", "The remaining notes are on the crystal's structure and ground state.", "Sm is calculated as trivalent, with its 4f electrons held in the core, so their moment and levels are left out. Its PAW file is pslibrary's, regenerated with an added f projector that was set by agreement with VASP.", "Sm's empty 4f level may really lie below the conduction band, and narrow the gap.", "r²SCAN+rVV10 puts Cu's and Ag's filled d levels too high, so such a compound's gap is typically 0.8 to 1.5 eV too narrow, and can close."], "caution": "Some of these results are doubtful; see the notes after them.", "values": {"sites": {"Ag": {"Vzz_1e21_V_per_m2": -10.3, "asymmetry": 0.7}, "Sm": {"Vzz_1e21_V_per_m2": null}, "H1": {"Vzz_1e21_V_per_m2": 3.65, "asymmetry": 0.13, "isotope": "2H", "quadrupole_coupling_size_MHz": 0.252, "highest_NQR_line_MHz": 0.197}, "H2": {"Vzz_1e21_V_per_m2": 3.69, "asymmetry": 0.11, "isotope": "2H", "quadrupole_coupling_size_MHz": 0.255, "highest_NQR_line_MHz": 0.199}, "H3": {"Vzz_1e21_V_per_m2": 3.66, "asymmetry": 0.13, "isotope": "2H", "quadrupole_coupling_size_MHz": 0.253, "highest_NQR_line_MHz": 0.198}, "H4": {"Vzz_1e21_V_per_m2": 3.35, "asymmetry": 0.12, "isotope": "2H", "quadrupole_coupling_size_MHz": 0.232, "highest_NQR_line_MHz": 0.181}, "C1": {"Vzz_1e21_V_per_m2": 3.79, "asymmetry": 0.32}, "C2": {"Vzz_1e21_V_per_m2": 3.74, "asymmetry": 0.33}, "S": {"Vzz_1e21_V_per_m2": -1.87, "asymmetry": 0.21, "isotope": "33S", "quadrupole_coupling_size_MHz": 3.13, "highest_NQR_line_MHz": 1.58}, "O1": {"Vzz_1e21_V_per_m2": -11.7, "asymmetry": 0.58, "Vzz_axis": "at 89° to its shortest bond (to C)", "isotope": "17O", "quadrupole_coupling_size_MHz": 7.22, "highest_NQR_line_MHz": 2.05}, "O2": {"Vzz_1e21_V_per_m2": -10.5, "asymmetry": 0.77, "Vzz_axis": "at 90° to its shortest bond (to C)", "isotope": "17O", "quadrupole_coupling_size_MHz": 6.49, "highest_NQR_line_MHz": 1.78}, "O3": {"Vzz_1e21_V_per_m2": 13.5, "asymmetry": 0.09, "Vzz_axis": "towards a neighbouring S", "isotope": "17O", "quadrupole_coupling_size_MHz": 8.37, "highest_NQR_line_MHz": 2.51}, "O4": {"Vzz_1e21_V_per_m2": 12.9, "asymmetry": 0.03, "Vzz_axis": "towards a neighbouring S", "isotope": "17O", "quadrupole_coupling_size_MHz": 7.99, "highest_NQR_line_MHz": 2.4}, "O5": {"Vzz_1e21_V_per_m2": -14.8, "asymmetry": 0.69, "Vzz_axis": "at 89° to the line to its nearest atom, an H", "isotope": "17O", "quadrupole_coupling_size_MHz": 9.18, "highest_NQR_line_MHz": 2.56}, "O6": {"Vzz_1e21_V_per_m2": -11.5, "asymmetry": 0.94, "Vzz_axis": "at 87° to the line to its nearest atom, an H", "isotope": "17O", "quadrupole_coupling_size_MHz": 7.12, "highest_NQR_line_MHz": 1.9}, "O7": {"Vzz_1e21_V_per_m2": 13.6, "asymmetry": 0.25, "Vzz_axis": "towards a neighbouring S", "isotope": "17O", "quadrupole_coupling_size_MHz": 8.44, "highest_NQR_line_MHz": 2.5}, "O8": {"Vzz_1e21_V_per_m2": 13.5, "asymmetry": 0.12, "Vzz_axis": "towards a neighbouring S", "isotope": "17O", "quadrupole_coupling_size_MHz": 8.38, "highest_NQR_line_MHz": 2.51}, "O9": {"Vzz_1e21_V_per_m2": 9.87, "asymmetry": 0.9, "Vzz_axis": "towards a neighbouring C", "isotope": "17O", "quadrupole_coupling_size_MHz": 6.11, "highest_NQR_line_MHz": 1.64}, "O10": {"Vzz_1e21_V_per_m2": -12.3, "asymmetry": 0.42, "Vzz_axis": "at 86° to its shortest bond (to C)", "isotope": "17O", "quadrupole_coupling_size_MHz": 7.59, "highest_NQR_line_MHz": 2.2}}}, "structure": {"cell": {"a": 6.584, "b": 13.668, "c": 8.857, "beta": 97.08}, "sites": [["Ag", "4e", 0.2113, 0.2445, 0.2787], ["Sm", "4e", 0.2744, 0.5866, 0.7193], ["H", "4e", 0.0908, 0.0611, 0.4087], ["H", "4e", 0.1747, 0.1023, 0.0436], ["H", "4e", 0.2806, 0.0303, 0.5274], ["H", "4e", 0.4094, 0.1, 0.0939], ["C", "4e", 0.1448, 0.7362, 0.9793], ["C", "4e", 0.3752, 0.7204, 0.0242], ["S", "4e", 0.2292, 0.5336, 0.3078], ["O", "4e", 0.055, 0.703, 0.5534], ["O", "4e", 0.0643, 0.6871, 0.8676], ["O", "4e", 0.0697, 0.0337, 0.8506], ["O", "4e", 0.1371, 0.6106, 0.2075], ["O", "4e", 0.2106, 0.0187, 0.4255], ["O", "4e", 0.2764, 0.0931, 0.1324], ["O", "4e", 0.3408, 0.5759, 0.4493], ["O", "4e", 0.3796, 0.024, 0.7315], ["O", "4e", 0.4562, 0.7311, 0.6379], ["O", "4e", 0.4648, 0.6636, 0.945]], "relaxed_in": "r²SCAN+rVV10", "starting_structure": "a calculated one from the Materials Project"}, "ground_state": {"method": "r²SCAN+rVV10", "program": "our DFT code", "energy_above_hull_meV_per_atom": 39, "magnetic_order_without_4f_moments": "none"}, "notes_on_the_results": {"notes": ["In 10²¹ V/m², Vzz comes out as +3.04 (asymmetry 0.93) at Sm. That isn't given as a value, since the 4f electrons are frozen as a round shell, which leaves out their own gradient.", "By Löwdin's projections, O5's p orbital along the axis of Vzz holds 1.94 electrons, and the two across it 1.56 each on average; O7's p orbital along the axis of Vzz holds 1.45 electrons, and the two across it 1.79 each on average; O8's p orbital along the axis of Vzz holds 1.44 electrons, and the two across it 1.79 each on average. These counts move charge from anions to cations, so they compare only between sites with like neighbours, and to about 0.03 electron. In our tests such counts followed large changes of a gradient, but not always those of about 10%.", "Where the asymmetry is near 1, Vzz's sign and axis say little."]}, "run_times": {"this_property": ["Our DFT code, r²SCAN+rVV10 single point with electric field gradients (76 atoms, 60 k-points): 48 s on 16 vCPUs (AMD EPYC).", "Our DFT code, r²SCAN+rVV10 single point (76 atoms, 60 k-points): 51 s on 16 vCPUs (AMD EPYC).", "Together these used 26 vCPU-minutes."]}}